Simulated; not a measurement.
{"material": "amorphous In₁₀Te₉₀", "family": "selector and phase-change alloys", "design": {"base": "Te", "second": "In", "second_percent": 10, "third": null, "third_percent": 0, "fourth": null, "fourth_percent": 0}, "nominal_atomic_percent": {"In": 10.0, "Te": 90.0}, "method": "One cell of this glass, which learned potentials quenched from the melt and DFT then relaxed. One cell's values scatter about the glass's. The melts were cooled under a load, which was chosen to bring six trial glasses near their measured densities. So fast a quench leaves more disorder than a real glass has, and the composition may really crystallise or unmix. VASP then calculated the cells in r²SCAN+rVV10 at one k-point, without spin. A cell counts as relaxed if no force is over 0.15 eV/Å. A learned potential proposes how the ions follow a strain or a field, and directions in which it slides are pinned. That can leave one cell's modulus a fifth too high. The moduli are Voigt's averages, an upper bound. Neighbours are counted within 0.4 Å of the sum of their covalent radii but not across four-membered rings, and their means are over the atoms. The mean bond length averages each kind of bond's median. The formation energy is from the elements' crystals and molecules, whose runs had their own cutoff and k-meshes, with no correction. The electrons' responses are plain r²SCAN's. The spectrum is of independent electrons on a finer mesh, with the empty bands raised by HSE06's shift. Tauc's line is fitted where α is 100,000 to 400,000 per cm. The index is at 1550 nm, from that spectrum alone. The index leaves out the defects' absorption, below the Tauc gap or under 0.25 eV in r²SCAN. A nearly gapless cell's index can be a fifth from the others'.", "check_against_measurements": {"summary": "Against measurements on chalcogenide films and glasses, this method's mean error, and its root-mean-square error in a change, were: density 3% low and 4% (32 cases, and 1 with no value); Young's modulus 14% low and 20% (32 cases); index 7% high and 11% (18 cases); dielectric constant κ 4% high and 24% (8 cases, and 2 with no value); Tauc gap 22% low and 29% (27 cases). Over amorphous materials of all sorts, they were 1% high and 2% for 50 bond lengths, and 1% high and 13% for 53 coordination numbers. Between like materials the Tauc gap did no better than predicting no change. There were too few cases to judge dielectric constant κ. No formation energy or thermal conductivity was compared.", "properties": {"density": {"bar": "met", "least_change_taken_as_resolved": "10%"}, "Young's modulus": {"bar": "missed, with an error in a change of 20%, against a bar of 13% and 44% for predicting no change", "least_change_taken_as_resolved": "22%"}, "refractive index": {"bar": "missed, with an error in a change of 11%, against a bar of 3.5% and 22% for predicting no change", "least_change_taken_as_resolved": "13%"}, "mean bond length": {"bar": "missed, with an error in a change of 2.7% among films, against a bar of 2% and 22% for predicting no change", "least_change_taken_as_resolved": "4%"}, "mean coordination number": {"bar": "missed, with an error in a change of 13% (15% among films), against a bar of 10% and 69% for predicting no change", "least_change_taken_as_resolved": "17%"}}, "failed": {"Tauc gap, between like materials": "an error in a change of 29%, against a bar of 9% and 24% for predicting no change"}}, "atoms_in_the_cell": {"In": 10, "Te": 90}, "density_g_per_cm3": 5.753, "youngs_modulus_gpa": 20.276, "mean_coordination": 2.66, "mean_bond_length_angstrom": 2.864, "formation_energy_ev_per_atom": 0.011, "bulk_modulus_gpa": 15.741, "shear_modulus_gpa": 7.888, "failures": [], "structure_from_the_learned_potential": {"cubic_cell_side_angstrom": 15.155, "positions_angstrom": {"In": [[6.556, 7.726, 15.149], [3.138, 10.751, 8.069], [14.413, 5.152, 7.741], [6.722, 5.637, 11.463], [10.842, 5.566, 10.272], [8.663, 5.286, 2.721], [0.049, 11.735, 5.22], [10.951, 3.435, 6.095], [15.108, 12.923, 9.499], [11.128, 6.746, 14.594]], "Te": [[1.074, 7.712, 13.755], [10.156, 3.04, 11.294], [9.444, 7.132, 6.46], [6.759, 11.361, 14.287], [5.464, 3.894, 9.664], [4.75, 8.317, 9.044], [8.64, 8.186, 1.994], [5.938, 5.201, 7.046], [11.036, 5.77, 4.529], [13.376, 1.22, 2.14], [12.574, 10.245, 12.088], [8.96, 4.603, 7.808], [4.059, 12.767, 4.537], [12.55, 12.3, 8.291], [6.886, 0.018, 2.903], [9.108, 0.328, 14.372], [13.1, 13.759, 5.147], [2.726, 13.272, 15.027], [12.368, 0.238, 13.912], [2.192, 0.705, 4.521], [15.146, 5.374, 5.002], [14.52, 6.218, 0.691], [12.707, 3.288, 12.958], [3.462, 13.681, 12.274], [12.777, 6.141, 12.411], [7.656, 2.737, 4.175], [11.188, 12.216, 3.872], [4.154, 10.042, 5.325], [1.405, 4.289, 12.331], [14.619, 9.092, 10.577], [8.075, 4.043, 13.386], [12.882, 2.717, 8.021], [7.053, 6.853, 4.752], [3.356, 2.962, 5.788], [1.351, 1.971, 2.175], [14.803, 1.562, 6.151], [10.631, 0.655, 2.21], [7.455, 9.587, 7.997], [12.838, 4.31, 2.421], [1.617, 13.065, 7.182], [2.675, 7.14, 0.905], [8.669, 13.108, 8.403], [8.646, 11.839, 12.323], [1.398, 11.101, 11.053], [1.584, 1.742, 8.149], [14.58, 0.342, 10.453], [11.639, 8.858, 1.415], [10.305, 0.179, 8.247], [8.29, 14.54, 11.9], [14.013, 13.567, 1.678], [3.398, 0.76, 0.678], [1.212, 8.485, 7.627], [8.747, 7.523, 10.705], [6.244, 0.908, 7.099], [5.385, 9.836, 11.657], [10.915, 10.7, 9.934], [8.159, 1.901, 9.096], [8.94, 8.24, 13.465], [1.731, 4.555, 9.02], [4.691, 14.93, 9.153], [7.567, 10.518, 5.393], [12.033, 14.658, 11.3], [4.436, 9.258, 1.099], [10.571, 10.233, 5.698], [1.419, 9.201, 4.582], [3.835, 4.335, 14.053], [13.361, 9.935, 6.699], [10.184, 0.958, 4.981], [3.736, 7.016, 6.614], [15.01, 13.994, 14.263], [7.257, 13.38, 6.037], [0.31, 10.377, 14.35], [4.976, 2.21, 12.548], [8.659, 11.817, 1.313], [5.632, 12.555, 2.263], [15.118, 3.649, 14.667], [2.389, 1.095, 11.975], [6.488, 4.923, 0.533], [4.86, 3.372, 3.379], [5.373, 12.261, 9.187], [4.846, 7.339, 12.74], [10.552, 4.246, 0.714], [6.52, 0.937, 0.321], [14.473, 9.556, 1.645], [2.212, 7.361, 10.168], [10.955, 11.251, 15.13], [12.493, 6.984, 8.518], [4.499, 6.098, 3.328], [13.891, 7.814, 4.546], [1.449, 13.019, 2.959]]}}, "structure_relaxed_by_dft": {"cubic_cell_side_angstrom": 15.391, "positions_angstrom": {"In": [[6.302, 7.64, 15.184], [3.418, 11.08, 7.991], [14.486, 5.293, 8.124], [6.915, 5.788, 11.66], [11.086, 5.958, 10.791], [8.586, 5.533, 2.696], [0.056, 11.673, 5.165], [10.954, 3.601, 6.082], [15.351, 12.959, 9.649], [11.21, 6.901, 14.925]], "Te": [[1.126, 8.201, 13.728], [10.505, 3.279, 11.347], [9.323, 7.334, 6.479], [7.062, 11.767, 14.622], [5.722, 3.853, 9.951], [5.046, 8.728, 9.141], [8.709, 8.472, 1.726], [6.28, 5.142, 7.504], [10.969, 6.064, 4.546], [13.567, 1.155, 2.112], [12.803, 10.388, 12.157], [9.05, 4.837, 7.962], [4.112, 13.12, 4.493], [12.889, 12.215, 8.341], [7.214, 15.073, 2.741], [9.128, 0.451, 14.31], [13.344, 13.662, 4.958], [2.714, 13.626, 0.092], [12.638, 0.252, 14.056], [2.137, 0.776, 4.82], [14.946, 5.096, 5.328], [14.695, 5.7, 1.195], [12.851, 3.343, 13.185], [3.676, 13.805, 12.766], [13.058, 6.275, 12.891], [7.732, 2.915, 4.087], [11.214, 12.251, 3.956], [4.343, 10.328, 5.301], [1.196, 4.34, 12.61], [14.913, 9.188, 10.725], [8.071, 4.169, 13.699], [12.827, 2.87, 8.224], [6.761, 6.949, 4.598], [3.326, 2.928, 6.252], [1.561, 1.965, 2.364], [14.744, 1.821, 6.343], [10.806, 1.02, 2.341], [7.705, 9.77, 8.227], [12.69, 4.282, 2.443], [1.505, 13.119, 7.202], [2.379, 7.345, 0.635], [8.953, 13.188, 8.532], [8.736, 11.87, 12.429], [1.413, 11.202, 11.291], [1.352, 2.008, 8.254], [14.774, 0.173, 10.532], [11.858, 8.986, 1.555], [10.561, 0.024, 8.3], [8.507, 14.584, 11.946], [14.168, 13.79, 1.76], [3.507, 0.877, 0.753], [1.59, 8.543, 7.428], [8.878, 7.732, 11.021], [6.636, 0.926, 7.151], [5.494, 9.909, 11.864], [11.151, 10.71, 9.971], [8.493, 1.794, 9.147], [8.897, 8.396, 14.114], [1.72, 4.929, 9.3], [4.67, 15.389, 8.942], [7.784, 10.673, 5.597], [12.213, 14.9, 11.415], [4.415, 9.116, 1.28], [10.738, 10.262, 5.867], [1.587, 9.254, 4.459], [3.697, 4.433, 14.11], [13.693, 9.763, 6.643], [10.577, 0.942, 5.114], [4.119, 7.507, 6.517], [15.228, 14.406, 14.55], [7.474, 13.537, 6.189], [0.169, 10.717, 14.54], [5.025, 2.297, 12.821], [9.209, 12.493, 0.992], [6.124, 12.473, 2.639], [15.379, 3.454, 14.988], [2.646, 0.873, 12.138], [6.385, 4.912, 0.524], [5.018, 3.209, 3.647], [5.15, 12.793, 9.607], [4.759, 7.353, 12.74], [10.443, 4.377, 0.624], [6.635, 0.71, 0.217], [14.646, 9.906, 1.626], [2.334, 7.65, 10.141], [11.308, 11.234, 15.277], [12.558, 7.187, 8.757], [4.587, 5.946, 3.104], [14.395, 7.773, 4.532], [1.518, 13.332, 3.088]]}}, "run_times": ["melt and quench on a learned NEP in LAMMPS, and an anneal on PET-MAD-S 1.6, 6 runs (100 atoms): 1,067 to 1,591 s each on 4 vCPUs (AMD EPYC).", "r²SCAN+rVV10 relaxation in VASP, 6 runs (100 atoms): 1,676 to 3,238 s each on 16 vCPUs (AMD EPYC).", "r²SCAN response to a field in VASP (100 atoms): 4,805 s on 16 vCPUs (AMD EPYC).", "r²SCAN+rVV10 force constants in VASP (100 atoms): 1,023 s on 16 vCPUs (AMD EPYC).", "r²SCAN+rVV10 elastic constants in VASP, 6 runs (100 atoms): 1,058 to 2,074 s each on 16 vCPUs (AMD EPYC).", "HSE06 levels in VASP, 4 runs (100 atoms): 238 to 354 s each on 16 vCPUs (AMD EPYC).", "r²SCAN optical spectrum in VASP, 4 runs (100 atoms): 491 to 1,118 s each on 16 vCPUs (AMD EPYC, Intel Xeon).", "r²SCAN response to a field in VASP, with no result, 3 runs: 134 to 147 s each on 16 vCPUs (AMD EPYC)."]}